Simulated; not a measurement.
{"formula": "BaSiAs3", "space_group": "P1", "property": "Bader charges", "method": {"name": "r²SCAN+rVV10, with Bader's analysis of the density", "program": "our DFT code", "known_error": "In our tests on over 100 crystals, our DFT code's and VASP's mean charges of an element differed by 0.01 e in the median, and by about 0.3 e at most, in perchlorates, where our DFT code's match a calculation with all the electrons."}, "notes": ["Sites are numbered by element in the order of the structure's list, and are given only where an element's atoms differ by 0.05 e or more.", "A Bader charge is not an oxidation state: in a salt it's usually smaller, and in an alloy it also counts how the atoms share the space.", "Our own script averages the atoms' charges, and gives any maximum of the density on a bond between two like atoms of a non-metal or metalloid to those atoms.", "Electrons between the atoms, as in an electride, count as an atom's unless the density has a maximum there."], "structure": {"cell": {"a": 6.516, "b": 6.737, "c": 7.071, "alpha": 82.54, "beta": 64.52, "gamma": 78.77}, "sites": [["Ba", "1a", 0, 0, 0], ["Ba", "1a", 0.2653, 0.3905, 0.3919], ["Si", "1a", 0.5623, 0.2875, 0.8038], ["Si", "1a", 0.6435, 0.7867, 0.7746], ["As", "1a", 0.2172, 0.5178, 0.8771], ["As", "1a", 0.4182, 0.7632, 0.5869], ["As", "1a", 0.4776, 0.0112, 0.0455], ["As", "1a", 0.7395, 0.4763, 0.9341], ["As", "1a", 0.782, 0.2214, 0.4474], ["As", "1a", 0.9717, 0.8887, 0.5025]], "relaxed_in": "r²SCAN+rVV10", "starting_structure": "a calculated one from the Alexandria database"}, "values": {"mean_charges_e": {"Ba": 1.41, "Si": 1.18, "As": -0.86}, "charges_of_unlike_sites_e": {"Si1": 1.11, "Si2": 1.24, "As1": -0.76, "As2": -0.58, "As3": -1.23, "As4": -1.04, "As5": -0.81, "As6": -0.74}, "mean_basin_volumes_Å3": {"Ba": 28.8, "Si": 13.1, "As": 31.8}}, "ground_state": {"method": "r²SCAN+rVV10", "program": "our DFT code", "energy_above_hull_meV_per_atom": 101, "magnetic_order": "none"}, "run_times": {"this_property": ["Our DFT code, r²SCAN+rVV10 single point with Bader charges (10 atoms, 336 k-points): 48 s on 16 vCPUs (AMD EPYC)."]}}